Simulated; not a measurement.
{"formula": "CaTiSb2", "space_group": "R-3m", "property": "relaxed structure and formation energy", "method": {"name": "r²SCAN+rVV10", "program": "dft"}, "notes": ["A learned potential took the relaxation's first steps, and DFT finished it. No distortion of lower symmetry was looked for, except any that an order of spins or orbitals brings, so the crystal may be unstable against one.", "The values with spin–orbit coupling rest on a further run, with no atom moved. All the others leave it out.", "The hull is built from a list of measured and predicted phases of these elements, in the same method. Most of those were relaxed by a learned potential and then loosely by DFT, which in a few left the potential's cell as it was.", "In our tests the cohesive energies of 22 transition metals missed by 0.4 eV per atom on average, and a compound carries its elements' errors in proportion.", "The states at the Fermi level are averaged over about 0.1 eV.", "Our list of phases has no other structure of this formula, so none was compared."], "structure": {"cell": {"a": 4.073, "c": 21.699}, "sites": [["Ca", "3a", 0, 0, 0], ["Ti", "3b", 0, 0, 0.5], ["Sb", "6c", 0, 0, 0.238]], "relaxed_in": "r²SCAN+rVV10", "before_relaxation": {"source": "a calculated one from the Alexandria database", "space_group": "R-3m", "cell": {"a": 4.086, "c": 21.936}, "sites": [["Ca", "3a", 0, 0, 0], ["Ti", "3b", 0, 0, 0.5], ["Sb", "6c", 0, 0, 0.2377]]}}, "values": {"formation_energy_eV_per_atom": -0.806, "energy_above_hull_meV_per_atom": 48, "cohesive_energy_eV_per_atom": 3.99, "band_gap_eV": 0.0, "states_at_fermi_level_per_eV_per_atom": 0.29, "unenhanced_sommerfeld_coefficient_mJ_per_K2_per_mol_of_atoms": 0.69, "density_g_per_cm3": 5.3, "volume_Å3_per_atom": 25.98, "magnetic_order": "none", "formation_energy_with_spin_orbit_eV_per_atom": -0.809, "band_gap_with_spin_orbit_eV": 0.0, "states_at_fermi_level_with_spin_orbit_per_eV_per_atom": 0.29, "dimensions_of_bonding": 3, "is_polar": false, "nearest_neighbours_Å": {"Ti–Sb": 2.82, "Ca–Sb": 3.13}, "neighbours": {"Ca": "6 Sb at 3.13 Å [octahedron, angles 81 to 99°]", "Ti": "6 Sb at 2.82 Å [octahedron]", "Sb": "3 Ti at 2.82 Å and 3 Ca at 3.13 Å"}, "shortest_distances_of_other_pairs_Å": {"Sb–Sb": 3.89}, "lowest_mixture_of_other_formulas": [{"formula": "CaTi3Sb4", "space_group": "Fmmm", "share_of_atoms": 0.667, "formation_energy_eV_per_atom": -0.736, "structure_is_from": "our own calculations"}, {"formula": "CaSb", "space_group": "P-62m", "share_of_atoms": 0.333, "formation_energy_eV_per_atom": -1.09, "structure_is_by_analogy": true}], "energy_above_that_mixture_meV_per_atom": 48}, "notes_on_the_results": {"notes": ["The formation energy is relative to fcc Ca, ω-Ti (lower in r²SCAN+rVV10 than its usual form) and rhombohedral Sb.", "No lower state came from starting with parallel or opposed spins.", "Its electrons could fill whole bands, but these overlap the next by at least 0.76 eV."], "on_the_method": {"known_error": "On compounds with a large volume per atom in our tests, it missed measured formation enthalpies by 0.06 eV per atom and volumes by 1.7% on average. Its competing phases and elements may have used any of our builds. Put on one zero, their energies agreed within 0.13 meV per atom in nine of ten, but about one magnetic run in fifty ended in another state."}}, "run_times": {"relaxation_and_ground_state": ["The learned potential PET-MAD, first guess at the structure, which DFT may not use (4 atoms): 12 s on 4 vCPUs (Intel Xeon).", "r²SCAN+rVV10 single point, 5 runs: from 5 s (4 atoms, 392 k-points, light settings) to 10 s (8 atoms, 196 k-points, spin-polarised, light settings) on 4 vCPUs (AMD EPYC), summing to 34 s.", "r²SCAN+rVV10 single point, 2 runs (8 atoms, 196 k-points, spin-polarised, light settings): 8 to 12 s each on 16 vCPUs.", "r²SCAN+rVV10 relaxation (4 atoms, 392 k-points, 5 steps): 7 s on 4 vCPUs (AMD EPYC).", "r²SCAN+rVV10 relaxation (4 atoms, 2,048 k-points, 4 steps): 25 s on 16 vCPUs (Intel Xeon).", "r²SCAN+rVV10 single point with band energies (4 atoms, 500 k-points, bands at 213 k-points): 8 s on 4 vCPUs (AMD EPYC).", "r²SCAN+rVV10 single point with density of states (4 atoms, 1,372 k-points): 11 s on 4 vCPUs (AMD EPYC).", "r²SCAN+rVV10+SOC single point with density of states (4 atoms, 1,372 k-points): 23 s on 16 vCPUs (AMD EPYC).", "Together these used 23 vCPU-minutes."]}}